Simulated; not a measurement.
{"formula": "Ni4IrGa5", "space_group": "P4/mmm", "property": "Bader charges", "method": {"name": "r²SCAN, with Bader's analysis of the density", "program": "our DFT code", "known_error": "In our tests on over 100 crystals, our DFT code's and VASP's mean charges of an element differed by 0.01 e in the median, and by about 0.3 e at most, in perchlorates, where our DFT code's match a calculation with all the electrons."}, "notes": ["Sites are numbered by element in the order of the structure's list, and are given only where an element's atoms differ by 0.05 e or more.", "A Bader charge is not an oxidation state: in a salt it's usually smaller, and in an alloy it also counts how the atoms share the space.", "Our own script averages the atoms' charges, and gives any maximum of the density on a bond between two like atoms of a non-metal or metalloid to those atoms.", "Electrons between the atoms, as in an electride, count as an atom's unless the density has a maximum there.", "The values leave out spin–orbit coupling."], "values": {"mean_charges_e": {"Ni": -0.34, "Ir": -0.93, "Ga": 0.46}, "charges_of_unlike_sites_e": {"Ga1": 0.35, "Ga2": 0.63, "Ga3": 0.34}, "mean_basin_volumes_Å3": {"Ni": 12.1, "Ir": 17.8, "Ga": 11.4}}, "structure": {"cell": {"a": 2.91, "c": 14.559}, "sites": [["Ni", "2g", 0, 0, 0.2079], ["Ni", "2g", 0, 0, 0.403], ["Ir", "1a", 0, 0, 0], ["Ga", "1d", 0.5, 0.5, 0.5], ["Ga", "2h", 0.5, 0.5, 0.1108], ["Ga", "2h", 0.5, 0.5, 0.3056]], "relaxed_in": "r²SCAN", "starting_structure": "a calculated one from the Alexandria database"}, "ground_state": {"method": "r²SCAN", "program": "our DFT code", "energy_above_hull_meV_per_atom": 53, "magnetic_order": "none"}, "run_times": {"this_property": ["Our DFT code, r²SCAN single point with Bader charges (10 atoms, 864 k-points): 39 s on 4 vCPUs (AMD EPYC)."]}}